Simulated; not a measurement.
{"formula": "ScNi3C", "space_group": "Pm-3m", "property": "optical response and colour of a metal", "method": {"name": "r²SCAN", "program": "dft", "known_error": "In our tests on 21 metals, its reflectance near 633 nm missed the measured one by 4 percentage points in the median, but by 19 to 28 in copper, TiN and AuAl₂, and in an earlier test by 38 in VN."}, "notes": ["The spectrum is that of independent particles, without local fields or spin–orbit coupling. The free electrons' damping isn't calculated, but taken as 0.1 eV. The transitions between bands are smeared by 0.1 eV, and their lifetimes, which would smooth peaks and dips, are left out.", "A reflectance is a flat surface's at normal incidence, and the colour is that of its mirror reflection in daylight. They and ε are means over polarisations. The film is free-standing and has that mean ε, and the sunlight is AM1.5G. The sphere is far smaller than the wavelength, and a value for a range is a mean over photon energy.", "The lowest plasmon is taken as the first energy at which ε₁ rises through zero with an ε₂ under 2, or under 5 if that zero is sharp. The strongest peak of energy loss can lie far higher. Over 8 eV ε₁ often grazes zero, so the plasmon can be many eV wide, and another zero could have counted. Its energy hasn't been tested against measurement."], "structure": {"cell": {"a": 3.841}, "sites": [["Sc", "1a", 0, 0, 0], ["Ni", "3c", 0, 0.5, 0.5], ["C", "1b", 0.5, 0.5, 0.5]], "relaxed_in": "r²SCAN", "starting_structure": "a calculated one from the Alexandria database"}, "values": {"unscreened_plasma_energy_of_free_electrons_eV": 3.48, "lowest_plasmon_eV": 10.35, "interband_onset_eV": null, "reflectance_percent": {"450 nm": 40, "550 nm": 41, "633 nm": 42, "650 nm": 42}, "permittivity_at_633_nm": {"ε1": 5.8, "ε2": 13}, "interband_ε2": {"0.5 eV": 75, "0.75 eV": 26, "1 eV": 17, "1.25 eV": 14, "1.5 eV": 11, "2 eV": 13, "3 eV": 14, "5 eV": 6.9}, "colour_CIELAB": {"L*": 70, "a*": 0, "b*": 1, "C*": 1}, "sunlight_absorbed_by_an_opaque_piece_percent": 52, "daylight_through_a_10_nm_film_percent": 33, "absorption_of_a_small_sphere_in_water_um2_per_um3": {"400 to 700 nm": 13, "700 to 1350 nm": 9.1}, "mean_interband_ε2_from_800_to_2500_nm": 24}, "ground_state": {"method": "r²SCAN", "program": "dft", "energy_above_hull_meV_per_atom": 89, "magnetic_order": "none"}, "notes_on_the_results": {"notes": ["The mean ε₁ first rises through zero at 1.39 eV, but with an ε₂ of 12 that is too damped to count as a plasmon. The lowest zero that is sharp, or has little loss, is the plasmon at 10.35 eV.", "Up to 8 eV, the mean ε₂ of the transitions between bands has local peaks of 15 at 3.1 eV, 12 at 4.4 eV and 10 at 7.0 eV. It is already over 1 at 0.3 eV, the lowest energy that is looked at, so no onset is given. A clear window, in which it stays under 1 just above the plasmon, is looked for only where the plasmon lies under 5 eV.", "Between 0.5 and 5 eV, a small sphere of it in water absorbs with its most prominent peak at 3.45 eV, where its cross-section for each volume is 30 μm² per μm³ and ε is 1.0 + 10i. By 5 eV that cross-section has risen further, to 74. The sphere's plasmon needs ε₁ near −3.5 and a small ε₂."]}, "run_times": {"this_property": ["r²SCAN single point with independent-particle optics (5 atoms, 11×11×11 k-mesh, 75 bands, k·p interpolation between the k-points): 26 s on 4 vCPUs (AMD EPYC)."]}}